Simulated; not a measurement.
{"formula": "GeF2", "space_group": "C2/c", "property": "electric field gradients and quadrupole couplings", "method": {"name": "r²SCAN+rVV10", "program": "dft", "known_error": "In our tests on 74 crystals, 83 quadrupole couplings of various elements lay typically 10% from the measured ones, and within 25% four times in five, though small ones can be far off."}, "notes": ["The gradients are for atoms at rest. Vzz is the tensor's principal value of largest size. A coupling is the size of eQVzz/h, for the isotope's tabulated quadrupole moment Q (Stone, IAEA, INDC(NDS)-0833, 2021).", "The remaining notes are on the crystal's structure and ground state.", "The gap of a halide in r²SCAN+rVV10 is typically 25 to 35% too narrow, by our tests."], "caution": "The crystal's structure or ground state is in some doubt; see the notes after the results.", "structure": {"cell": {"a": 7.547, "b": 4.712, "c": 5.203, "beta": 96.57}, "sites": [["Ge", "4e", 0, 0.2125, 0.25], ["F", "8f", 0.1427, 0.0707, 0.624]], "relaxed_in": "r²SCAN+rVV10", "starting_structure": "a calculated one from the Alexandria database"}, "values": {"sites": {"Ge": {"Vzz_1e21_V_per_m2": -18.8, "asymmetry": 0.61, "Vzz_axis": "along b", "isotope": "73Ge", "quadrupole_coupling_size_MHz": 89.1, "highest_NQR_line_MHz": 14.4}, "F": {"Vzz_1e21_V_per_m2": 9.24, "asymmetry": 0.62}}}, "ground_state": {"method": "r²SCAN+rVV10", "program": "dft", "energy_above_hull_meV_per_atom": 39, "magnetic_order": "none"}, "notes_on_the_results": {"notes": ["By Löwdin's projections, Ge's p orbital along the axis of Vzz holds 0.60 electrons, and the two across it 0.33 each on average. These counts move charge from anions to cations, so they compare only between sites with like neighbours, and to about 0.03 electron. In our tests such counts followed large changes of a gradient, but not always those of about 10%.", "The remaining notes are on the crystal's structure and ground state.", "Another structure of this formula, a measured one (COD 1528938) in space group P2_12_12_1, lies 18 meV per atom below the crystal."]}, "run_times": {"this_property": ["r²SCAN+rVV10 single point with electric field gradients (6 atoms, 384 k-points): 12 s on 4 vCPUs (AMD EPYC).", "r²SCAN+rVV10 single point (6 atoms, 384 k-points): 15 s on 4 vCPUs (AMD EPYC).", "Together these used 1.8 vCPU-minutes."]}}